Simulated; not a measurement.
{"formula": "FeNiPt", "space_group": "Amm2", "property": "relaxed structure and formation energy", "method": {"name": "r²SCAN", "program": "dft", "known_error": "On magnetic metals in our tests, it missed measured formation enthalpies by 0.08 eV per atom and volumes by 2% on average. Its competing phases and elements may have used any of our builds. Put on one zero, their energies agreed within 0.13 meV per atom in nine of ten, but about one magnetic run in fifty ended in another state."}, "notes": ["A learned potential took the relaxation's first steps, and DFT finished it. No distortion of lower symmetry was looked for, except any that an order of spins or orbitals brings, so the crystal may be unstable against one.", "The values with spin–orbit coupling rest on a further run, with no atom moved and the spins started along c. All the others leave it out.", "The hull is built from a list of measured and predicted phases of these elements, in the same method. Most of those were relaxed by a learned potential and then loosely by DFT, which in a few left the potential's cell as it was.", "In our tests the cohesive energies of 22 transition metals missed by 0.4 eV per atom on average, and a compound carries its elements' errors in proportion.", "The states at the Fermi level are averaged over about 0.1 eV.", "A label such as Fe1 counts that element's sites, in the structure's order.", "The formation energy is relative to ferromagnetic bcc Fe, ferromagnetic fcc Ni and fcc Pt.", "Our list of phases has no other structure of this formula, so none was compared.", "r²SCAN puts the magnetic metals Cr, Fe and Co too low in energy beside many of their compounds, so one that has been made can seem unstable, most of all where that element is among its competing phases. In our tests, the formation energies of CoSb, Co₂P, Zr₂Co, HfCo₂, FeGe, FeSi and Cr₃Si lay about 0.1 to 0.2 eV per atom above measured ones, but those of Pt's alloys with Cr or Fe (CrPt₃, FePt, FePt₃ and Fe₃Pt) lay about as far below.", "r²SCAN can give a metal moments that are too large, or that the real one lacks, and can choose the wrong order."], "values": {"formation_energy_eV_per_atom": -0.24, "energy_above_hull_meV_per_atom": 36, "cohesive_energy_eV_per_atom": 5.24, "band_gap_eV": 0.0, "states_at_fermi_level_per_eV_per_atom": 0.59, "unenhanced_sommerfeld_coefficient_mJ_per_K2_per_mol_of_atoms": 1.4, "density_g_per_cm3": 13.36, "volume_Å3_per_atom": 12.83, "magnetic_order": "ferromagnetic", "kind_of_order_is_decided_in_this_method": true, "net_moment_μB_per_formula_unit": 4.32, "formation_energy_with_spin_orbit_eV_per_atom": -0.231, "band_gap_with_spin_orbit_eV": 0.0, "states_at_fermi_level_with_spin_orbit_per_eV_per_atom": 0.6, "dimensions_of_bonding": 3, "is_polar": true, "nearest_neighbours_Å": {"Fe–Ni": 2.51, "Fe–Pt": 2.58, "Ni–Pt": 2.59}, "neighbours": {"Fe1": "6 Ni (2 at 2.51 and 4 at 2.62 Å), 4 Pt (2 at 2.58 and 2 at 2.60 Å) and 2 Fe at 2.73 Å [cuboctahedron]", "Fe2": "4 Ni (2 at 2.60 and 2 at 2.69 Å), 6 Pt at 2.62 Å and 2 Fe at 2.73 Å [cuboctahedron]", "Ni1": "4 Fe (2 at 2.51 and 2 at 2.69 Å), 6 Pt (4 at 2.62 and 2 at 2.71 Å) and 2 Ni at 2.63 Å [cuboctahedron]", "Ni2": "4 Pt at 2.59 Å, 6 Fe (2 at 2.60 and 4 at 2.62 Å) and 2 Ni at 2.63 Å [cuboctahedron]", "Pt1": "4 Ni (2 at 2.59 and 2 at 2.71 Å), 6 Fe (2 at 2.60 and 4 at 2.62 Å) and 2 Pt at 2.75 Å [cuboctahedron]", "Pt2": "4 Fe (2 at 2.58 and 2 at 2.62 Å), 6 Ni (2 at 2.59 and 4 at 2.62 Å) and 2 Pt at 2.75 Å [cuboctahedron]"}, "lowest_mixture_of_other_formulas": [{"formula": "FeNi2Pt", "space_group": "P4/mmm", "share_of_atoms": 0.667, "formation_energy_eV_per_atom": -0.242, "structure_is_from": "Alexandria"}, {"formula": "FePt", "space_group": "P4/mmm", "share_of_atoms": 0.333, "formation_energy_eV_per_atom": -0.341, "structure_is_from": "the Materials Project"}], "energy_above_that_mixture_meV_per_atom": 36}, "structure": {"cell": {"a": 3.783, "b": 3.625, "c": 11.228}, "sites": [["Fe", "2a", 0, 0, 0], ["Fe", "2b", 0.5, 0, 0.1752], ["Ni", "2a", 0, 0, 0.3458], ["Ni", "2b", 0.5, 0, 0.5087], ["Pt", "2a", 0, 0, 0.6663], ["Pt", "2b", 0.5, 0, 0.8443]], "relaxed_in": "r²SCAN", "before_relaxation": {"source": "a calculated one from the Alexandria database", "space_group": "Amm2", "cell": {"a": 3.782, "b": 3.692, "c": 11.223}, "sites": [["Fe", "2a", 0, 0, 0], ["Fe", "2b", 0.5, 0, 0.1717], ["Ni", "2a", 0, 0, 0.3427], ["Ni", "2b", 0.5, 0, 0.5062], ["Pt", "2a", 0, 0, 0.6646], ["Pt", "2b", 0.5, 0, 0.8423]]}}, "run_times": {"relaxation_and_ground_state": ["The learned potential PET-OMat, first guess at the structure, which DFT may not use (6 atoms): 10 s on 4 vCPUs (AMD EPYC).", "r²SCAN single point, 7 runs (6 atoms): from 7 s (144 k-points, spin-polarised) to 57 s (1,200 k-points, spin-polarised) on 4 vCPUs (AMD EPYC), summing to 2.9 min.", "r²SCAN single point, 10 runs (spin-polarised): from 10 s (12 atoms, 288 k-points, light settings) to 45 s (24 atoms, 240 k-points, light settings) on 16 vCPUs (AMD EPYC), summing to 3.9 min.", "r²SCAN relaxation, 4 runs (spin-polarised): from 18 s (6 atoms, 480 k-points, 5 steps) to 28 s (12 atoms, 288 k-points, 6 steps) on 16 vCPUs (AMD EPYC), summing to 96 s.", "r²SCAN single point with band energies (6 atoms, 1,200 k-points, bands at 447 k-points, spin-polarised): 34 s on 16 vCPUs (AMD EPYC).", "r²SCAN single point with density of states (6 atoms, 288 k-points, 2,304-point k-mesh for the density of states, spin-polarised): 18 s on 16 vCPUs (AMD EPYC).", "r²SCAN+SOC single point with density of states (6 atoms, 288 k-points, 2,304-point k-mesh for the density of states): 41 s on 16 vCPUs (AMD EPYC).", "Together these used 2.1 vCPU-hours."]}}